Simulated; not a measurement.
{"formula": "SrMgSi", "space_group": "Pnma", "property": "self-trapping of a carrier as a small polaron", "of": {"carrier": "electron"}, "method": {"name": "r²SCAN supercell at one k-point, searched from several distortions in PBEsol, with the carrier's self-interaction avoided by taking its energy from an orbital of the distorted, neutral cell and its forces from a run with a twentieth of it", "program": "VASP 6.6.1, with our DFT code for the permittivities", "known_error": "In 34 cases in oxides and halides, of which only three were free holes, it agreed with measurement on whether a carrier traps itself."}, "notes": ["A starting distortion around a single atom was calculated for Sr and Mg, and for no other element.", "The remaining notes are on the crystal's structure and ground state.", "A real form can lie above another if it is made at high pressure or temperature. DFT can also misrank two forms, as r²SCAN puts rutile above anatase, and hcp Co above bcc."], "caution": "The crystal's structure or ground state is in some doubt; see the notes after the results.", "structure": {"cell": {"a": 7.82, "b": 4.597, "c": 8.476}, "sites": [["Sr", "4c", 0.0139, 0.25, 0.1843], ["Mg", "4c", 0.1427, 0.25, 0.5646], ["Si", "4c", 0.2824, 0.25, 0.8923]], "relaxed_in": "r²SCAN", "starting_structure": "a calculated one from the Materials Project"}, "values": {"trapping_energy_eV": 0.0}, "ground_state": {"method": "r²SCAN", "program": "our DFT code", "energy_above_hull_meV_per_atom": 12, "magnetic_order": "none"}, "notes_on_the_results": {"notes": ["The supercell has 48 atoms, and its images lie 11.5 Å apart. In that cell, at one mean-value k-point, away from Γ, VASP relaxed three starting distortions with PBEsol, in which none bound the electron, and then the likeliest of them with r²SCAN. In r²SCAN, at that k-point, the undistorted cell's lowest empty orbital is 68% on Sr, 19% on Mg and 13% on Si, counting only what lies within spheres about the atoms, which would miss much of it if it is s-like.", "No self-trapped electron was found. From the likeliest starting structure it spread too far to count as localised in both functionals, even when the forces that it exerts on the atoms were artificially increased. So the trapping energy is given as 0. A large polaron, wider than the cell, isn't ruled out.", "The remaining notes are on the crystal's structure and ground state.", "The crystal lies 12 meV per atom above another structure of this formula, one built by analogy with a form of BaMgSi, in space group P4/nmm.", "In r²SCAN, a gap as narrow as this crystal's is often half the real one, or less."]}, "run_times": {"this_property": ["Our DFT code, r²SCAN single point (12 atoms, 45 k-points): 5 s on 4 vCPUs (AMD EPYC).", "Our DFT code, r²SCAN DFPT permittivity and Born charges with their ground state (12 atoms, 45 k-points): 98 s on 16 vCPUs (Intel Xeon).", "Our DFT code, r²SCAN DFPT Γ-point phonons with their ground state (12 atoms, 45 k-points): 7.0 min on 16 vCPUs (Intel Xeon)."]}}